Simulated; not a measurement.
{"formula": "LaMgAl3", "space_group": "I-4m2", "property": "relaxed structure and formation energy", "method": {"name": "r²SCAN", "program": "dft", "known_error": "On alloys and other crystals with few anions or none in our tests, it missed measured formation enthalpies by 0.05 eV per atom and volumes by 1.5% on average. Its competing phases and elements may have used any of our builds. Put on one zero, their energies agreed within 0.13 meV per atom in nine of ten, but about one magnetic run in fifty ended in another state."}, "notes": ["A learned potential took the relaxation's first steps, and DFT finished it. No distortion of lower symmetry was looked for, except any that an order of spins or orbitals brings, so the crystal may be unstable against one.", "The hull is built from a list of measured and predicted phases of these elements, in the same method. Most of those were relaxed by a learned potential and then loosely by DFT, which in a few left the potential's cell as it was.", "The states at the Fermi level are averaged over about 0.1 eV.", "A label such as Al1 counts that element's sites, in the structure's order.", "The formation energy is relative to double hcp La, hcp Mg and fcc Al.", "Our list of phases has no other structure of this formula, so none was compared."], "structure": {"cell": {"a": 4.422, "c": 11.474}, "sites": [["La", "2a", 0, 0, 0], ["Mg", "2c", 0, 0.5, 0.25], ["Al", "2d", 0, 0.5, 0.75], ["Al", "4e", 0, 0, 0.3894]], "relaxed_in": "r²SCAN", "before_relaxation": {"source": "a calculated one from the Alexandria database", "space_group": "I-4m2", "cell": {"a": 4.396, "c": 11.638}, "sites": [["La", "2a", 0, 0, 0], ["Mg", "2c", 0, 0.5, 0.25], ["Al", "2d", 0, 0.5, 0.75], ["Al", "4e", 0, 0, 0.3905]]}}, "values": {"formation_energy_eV_per_atom": -0.361, "energy_above_hull_meV_per_atom": 24, "cohesive_energy_eV_per_atom": 3.64, "band_gap_eV": 0.0, "states_at_fermi_level_per_eV_per_atom": 0.38, "unenhanced_sommerfeld_coefficient_mJ_per_K2_per_mol_of_atoms": 0.9, "density_g_per_cm3": 3.61, "volume_Å3_per_atom": 22.44, "magnetic_order": "none", "dimensions_of_bonding": 3, "is_polar": false, "nearest_neighbours_Å": {"Al–Al": 2.54, "Mg–Al": 2.73, "La–Al": 3.37}, "neighbours": {"La": "12 Al (8 at 3.37 and 4 at 3.62 Å) and 4 Mg at 3.62 Å", "Mg": "8 Al (4 at 2.73 and 4 at 3.13 Å) and 4 La at 3.62 Å [distorted cuboctahedron]", "Al1": "4 Al at 2.73 Å, 4 Mg at 3.13 Å and 4 La at 3.62 Å [distorted cuboctahedron]", "Al2": "3 Al (1 at 2.54 and 2 at 2.73 Å), 2 Mg at 2.73 Å and 4 La at 3.37 Å"}, "lowest_mixture_of_other_formulas": [{"formula": "LaAl3", "space_group": "P6_3/mmc", "share_of_atoms": 0.8, "formation_energy_eV_per_atom": -0.481, "structure_is_from": "the Materials Project"}, {"formula": "Mg", "share_of_atoms": 0.2}], "energy_above_that_mixture_meV_per_atom": 24}, "notes_on_the_results": {"notes": ["The relaxed crystal is itself among the listed phases, one from Alexandria.", "No lower state came from starting with parallel or opposed spins."]}, "run_times": {"relaxation_and_ground_state": ["The learned potential PET-MAD, first guess at the structure, which DFT may not use (5 atoms): 12 s on 4 vCPUs (Intel Xeon).", "r²SCAN single point, 7 runs: from 6 s (5 atoms, 288 k-points, light settings) to 15 s (10 atoms, 144 k-points, spin-polarised, light settings) on 4 vCPUs (AMD EPYC), summing to 73 s.", "r²SCAN single point (10 atoms, 144 k-points, spin-polarised, light settings): 8 s on 16 vCPUs (AMD EPYC).", "r²SCAN relaxation (5 atoms, 400 k-points, 4 steps): 12 s on 4 vCPUs (AMD EPYC).", "r²SCAN single point with band energies (5 atoms, 400 k-points, bands at 184 k-points): 17 s on 4 vCPUs (AMD EPYC).", "Together these used 9.7 vCPU-minutes."]}}